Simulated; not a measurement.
{"formula": "VMnRuZn", "space_group": "F-43m", "property": "magnetic moments under pressure", "method": {"name": "r²SCAN, from cells of slightly less and more volume with the shape and atoms relaxed, at 0 K", "program": "dft", "known_error": "In our tests of r²SCAN on three strongly magnetic metals, the net moment's fall with pressure was within 12% of the measured one in two of them, but three times too small in YFe₂, and in 29 crystals whose d ln m/d ln V was 1 or more, another meta-GGA found no magnetic order in half, and typically differed by a factor of two in the rest."}, "notes": ["r²SCAN can give V, Cr or Mn moments that are too large, or that the real metal lacks, and may then make it far too soft. In one test, on ten metals in which a third or more of the atoms were of those elements and had at least 1 μB, three bulk moduli were 24 to 43% below the measured ones, and the rest within 18%.", "The remaining notes are on the crystal's structure and ground state.", "r²SCAN can give a metal moments that are too large, or that the real one lacks, and can choose the wrong order."], "values": {"log_moment_slope_with_log_volume": 1.61, "hydrostatic_bulk_modulus_GPa": 156}, "structure": {"cell": {"a": 5.978}, "sites": [["V", "4a", 0, 0, 0], ["Mn", "4c", 0.25, 0.25, 0.25], ["Ru", "4d", 0.75, 0.75, 0.75], ["Zn", "4b", 0.5, 0.5, 0.5]], "relaxed_in": "r²SCAN", "starting_structure": "a calculated one from the Open Quantum Materials Database"}, "ground_state": {"method": "r²SCAN", "program": "dft", "energy_above_hull_meV_per_atom": 65, "magnetic_order": "ferrimagnetic"}, "notes_on_the_results": {"notes": ["With 2% less and more volume (steps of 0.02 in ln V), and the shape and atoms relaxed, in the same magnetic order, the pressure changes by +3.29 and −2.94 GPa, which is a bulk modulus of 156 GPa.", "The integral of the spin density's size, which is 1.39 μB per atom, changes by −3.21% when squeezed and by +3.24% when stretched, so d ln m/d ln V is 1.61. The net moment changes by −0.043 and +0.055 μB per formula unit."]}, "run_times": {"this_property": ["r²SCAN relaxation in a fixed cell, 3 runs (4 atoms, 16×16×16 k-mesh, spin-polarised, 1 step): 10 to 13 s each on 16 vCPUs (Intel Xeon), summing to 35 s."]}}